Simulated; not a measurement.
{"formula": "Na3Al2As3", "space_group": "Cmcm", "property": "spin–orbit splittings at the band edges", "method": {"name": "r²SCAN with spin–orbit coupling", "program": "dft", "known_error": "In our tests on 11 semiconductors with no atom heavier than tellurium, r²SCAN's split-off energies were typically 5% under the measured ones (in Carrier and Wei, arXiv:cond-mat/0403409), while its gaps are usually too narrow, and its spin splittings have had only one test against measurement (Sakano et al., arXiv:1205.3005)."}, "notes": ["The bands, and so the gap, were made self-consistent with spin–orbit coupling, with no atom moved.", "The crystal has an inversion, which with time reversal keeps every level twofold, so no band's spins are split.", "Coordinates of k are in the reciprocal axes of the conventional cell.", "The remaining notes are on the crystal's structure and ground state.", "The gap in r²SCAN is typically 20 to 30% too narrow, by our tests."], "structure": {"cell": {"a": 17.953, "b": 6.938, "c": 6.002}, "sites": [["Na", "4c", 0, 0.1229, 0.25], ["Na", "8g", 0.1865, 0.8502, 0.25], ["Al", "8e", 0.4131, 0, 0], ["As", "4c", 0, 0.6987, 0.25], ["As", "8g", 0.152, 0.2827, 0.25]], "relaxed_in": "r²SCAN", "starting_structure": "a guess, made by putting other elements into another crystal's structure, and relaxing or resizing it with learned potentials"}, "values": {"r²SCAN_gap_without_the_coupling_eV": 1.83, "r²SCAN_gap_with_the_coupling_eV": 1.83, "valence_top_at": "zone-boundary point k = (1, 0, 0)", "conduction_bottom_at": "zone-boundary point k = (1, 0, 0)", "valence_spin_splitting_meV": 0, "valence_spin_splitting_coefficient_α_eV_Å": 0, "conduction_spin_splitting_meV": 0, "conduction_spin_splitting_coefficient_α_eV_Å": 0}, "ground_state": {"method": "r²SCAN", "program": "dft", "energy_above_hull_meV_per_atom": 0, "magnetic_order": "none"}, "notes_on_the_results": {"notes": ["Without the coupling, the conduction edge at the zone-boundary point k = (1, 0, 0) has three levels within 215 meV. With it, the second pair of levels there lies 169 meV higher than the first, and the third 215 meV higher. The closest fit to one threefold level has a split-off energy of 2.0 meV. That doesn't count as a value, since unrelated levels can fit so small an energy by chance.", "Without the coupling, the valence edge isn't a threefold level that lies clear of the other bands, so it gets no split-off energy."]}, "run_times": {"this_property": ["r²SCAN+SOC single point with band energies (16 atoms, 24 k-points, with a search for the band edges over many further k-points): 33 s on 16 vCPUs (Intel Xeon)."]}}